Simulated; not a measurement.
{"formula": "NaRaScSi2O7", "space_group": "P2_1/m", "property": "electric field gradients and quadrupole couplings", "method": {"name": "r²SCAN", "program": "dft", "known_error": "In our tests on 74 crystals, 83 quadrupole couplings of various elements lay typically 10% from the measured ones, and within 25% four times in five, though small ones can be far off."}, "notes": ["The gradients are for atoms at rest. Vzz is the tensor's principal value of largest size. A coupling is the size of eQVzz/h, for the isotope's tabulated quadrupole moment Q (Stone, IAEA, INDC(NDS)-0833, 2021). A site's number counts its element's sites in the structure's order.", "We haven't compared a gradient at Ra with measurement, so the known error doesn't cover it.", "The values leave out spin–orbit coupling.", "The remaining notes are on the crystal's structure and ground state.", "Nearly all the compounds of Ra from which the hull is built are copies of like elements' compounds, so a missing competing phase is likelier than usual.", "The gap in r²SCAN is typically 20 to 30% too narrow, by our tests."], "structure": {"cell": {"a": 6.936, "b": 5.678, "c": 8.866, "beta": 109.44}, "sites": [["Na", "2e", 0.222, 0.25, 0.0091], ["Ra", "2e", 0.2094, 0.25, 0.5395], ["Sc", "2e", 0.7991, 0.25, 0.7354], ["Si", "2e", 0.5489, 0.25, 0.3168], ["Si", "2e", 0.8604, 0.25, 0.1564], ["O", "2e", 0.6195, 0.25, 0.1549], ["O", "2e", 0.7522, 0.25, 0.476], ["O", "2e", 0.8631, 0.25, 0.9757], ["O", "4f", 0.033, 0.51, 0.7514], ["O", "4f", 0.4143, 0.0159, 0.3079]], "relaxed_in": "r²SCAN", "starting_structure": "a guess, made by putting other elements into another crystal's structure, with its cell estimated from like compounds, by learned potentials and a fit to DFT's volumes"}, "values": {"sites": {"Na": {"Vzz_1e21_V_per_m2": -0.93, "asymmetry": 0.3, "Vzz_axis": "towards a neighbouring O", "isotope": "23Na", "quadrupole_coupling_size_MHz": 2.34, "highest_NQR_line_MHz": 1.19}, "Ra": {"Vzz_1e21_V_per_m2": -15.1, "asymmetry": 0.53}, "Sc": {"Vzz_1e21_V_per_m2": 0.92, "asymmetry": 0.54, "isotope": "45Sc", "quadrupole_coupling_size_MHz": 4.88, "highest_NQR_line_MHz": 1.01}, "Si1": {"Vzz_1e21_V_per_m2": 2.03, "asymmetry": 0.21}, "Si2": {"Vzz_1e21_V_per_m2": 2.12, "asymmetry": 0.02}, "O1": {"Vzz_1e21_V_per_m2": 7.14, "asymmetry": 0.62, "isotope": "17O", "quadrupole_coupling_size_MHz": 4.42, "highest_NQR_line_MHz": 1.24}, "O2": {"Vzz_1e21_V_per_m2": 5.01, "asymmetry": 0.08, "isotope": "17O", "quadrupole_coupling_size_MHz": 3.1, "highest_NQR_line_MHz": 0.93}, "O3": {"Vzz_1e21_V_per_m2": 4.6, "asymmetry": 0.03, "isotope": "17O", "quadrupole_coupling_size_MHz": 2.85, "highest_NQR_line_MHz": 0.854}, "O4": {"Vzz_1e21_V_per_m2": 4.86, "asymmetry": 0.23, "isotope": "17O", "quadrupole_coupling_size_MHz": 3.01, "highest_NQR_line_MHz": 0.893}, "O5": {"Vzz_1e21_V_per_m2": 4.49, "asymmetry": 0.21, "isotope": "17O", "quadrupole_coupling_size_MHz": 2.78, "highest_NQR_line_MHz": 0.827}}}, "ground_state": {"method": "r²SCAN", "program": "dft", "energy_above_hull_meV_per_atom": 1, "magnetic_order": "none"}, "run_times": {"this_property": ["r²SCAN single point with electric field gradients (24 atoms, 120 k-points): 17 s on 16 vCPUs (Intel Xeon)."]}}